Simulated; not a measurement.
{"formula": "BaSr4Mg5", "space_group": "P4/mmm", "property": "electric field gradients and quadrupole couplings", "method": {"name": "r²SCAN", "program": "dft", "known_error": "In our tests on 74 crystals, 83 quadrupole couplings of various elements lay typically 10% from the measured ones, and within 25% four times in five, though small ones can be far off."}, "notes": ["The gradients are for atoms at rest. Vzz is the tensor's principal value of largest size. A coupling is the size of eQVzz/h, for the isotope's tabulated quadrupole moment Q (Stone, IAEA, INDC(NDS)-0833, 2021). A site's number counts its element's sites in the structure's order."], "caution": "Some of these results are doubtful; see the notes after them.", "values": {"sites": {"Ba": {"Vzz_1e21_V_per_m2": -3.76, "asymmetry": 0.0, "isotope": "137Ba", "quadrupole_coupling_size_MHz": 21.4, "highest_NQR_line_MHz": 10.7}, "Sr1": {"Vzz_1e21_V_per_m2": 0.42, "asymmetry": 0.0, "isotope": "87Sr", "quadrupole_coupling_size_MHz": 3.09, "highest_NQR_line_MHz": 0.515}, "Sr2": {"Vzz_1e21_V_per_m2": 0.56, "asymmetry": 0.0, "isotope": "87Sr", "quadrupole_coupling_size_MHz": 4.11, "highest_NQR_line_MHz": 0.686}, "Mg1": {"Vzz_1e21_V_per_m2": 0.01}, "Mg2": {"Vzz_1e21_V_per_m2": 0.0}, "Mg3": {"Vzz_1e21_V_per_m2": -0.03}}}, "structure": {"cell": {"a": 4.23, "c": 21.186}, "sites": [["Ba", "1a", 0, 0, 0], ["Sr", "2g", 0, 0, 0.206], ["Sr", "2g", 0, 0, 0.4019], ["Mg", "1d", 0.5, 0.5, 0.5], ["Mg", "2h", 0.5, 0.5, 0.1099], ["Mg", "2h", 0.5, 0.5, 0.3039]], "relaxed_in": "r²SCAN", "starting_structure": "a calculated one from the Alexandria database"}, "ground_state": {"method": "r²SCAN", "program": "dft", "energy_above_hull_meV_per_atom": 40, "magnetic_order": "none"}, "notes_on_the_results": {"notes": ["At Mg3, a coarser mesh of k-points changes the gradient by 18%.", "At Mg2, Vzz is under 0.005 in size, and is counted as zero.", "At Ba, Sr1 and Sr2, a coarser mesh of k-points may change the gradient by up to a quarter, or by 0.04 × 10²¹ V/m² where it is small.", "At Mg1 the asymmetry comes out as 0.00, with Vzz along c, and 25Mg's coupling and highest NQR line as 0.044 and 0.013 MHz. Only Vzz is given as a value, and it shows only that the gradient is near zero, since in a metal so small a one may be mostly the k-mesh's noise.", "At Mg3 the asymmetry comes out as 0.00, with Vzz along c, and 25Mg's coupling and highest NQR line as 0.15 and 0.045 MHz. Only Vzz is given as a value, and it shows only that the gradient is near zero, since in a metal so small a one may be mostly the k-mesh's noise."]}, "run_times": {"this_property": ["r²SCAN single point with electric field gradients, 2 runs (10 atoms): 10 s (484 k-points) and 16 s (1,176 k-points) on 16 vCPUs (AMD EPYC)."]}}